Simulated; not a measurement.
{"subject": "Diffusion of one Sn adatom on bare cubic TaN(100), distorted", "series": ["Adatoms on bare cubic TaN(100), distorted, in which the adatom changes", "Sn adatoms on bare faces of compounds and semiconductors, in which the substrate changes"], "substrate": "The cell has Ta₄₈N₄₈ and one adatom, in 12.41 × 12.41 Å at 90°, and is 20.4 Å high. The slab was cut from the bulk crystal, with 3 atomic layers. The lowest is held at the bulk's places. The best arrangements from annealing with the learned potential PET-MAD-S were at most 0.01 eV lower in DFT. Its lattice constants are r²SCAN+rVV10's. Real cubic TaN has vacancies. This perfect, thin slab distorts, which in r²SCAN+rVV10 lifts one top N in four and lowers the energy by about 0.17 eV for each top Ta. That pattern is this cell's, not a measured one, and another functional or an adsorbate can change it. The clean slab was relaxed in each semilocal method, also from one random shake, which found nothing lower by over 0.02 eV.", "method": {"rev-vdW-DF2": "Plane-wave PAW in the DFT code, with a cutoff of 510 eV (the middle of a smooth one), 3 × 3 k-points centred on Γ, Gaussian smearing of 0.15 eV extrapolated to zero, and a dipole correction. Sites and saddles were run without spin, unless a test of each found a lower magnetic state. Each site and saddle is converged to 0.03 eV/Å on DFT's own forces, and each saddle's DFT curvature along its path is negative or nearly zero, unless a doubt says otherwise. Forces had an SCF tolerance of 1e-6 eV an atom, which is looser than the default. Each energy had the default, and the program's search for lower electronic states. In a magnetic slab that search keeps the order of the slab's moments.", "r²SCAN+rVV10": "Converged in the same way in the same cell, with a cutoff of 510 eV. rev-vdW-DF2's points didn't give its barriers, so it had a search of its own, from those paths.", "RPBE": "Converged in the same way in the same cell, with a cutoff of 510 eV. rev-vdW-DF2's points didn't give its barriers, so it had a search of its own, from those paths.", "search": "The learned potential PET-MAD-S v1.6.0 and then PET-OMAD-S v1.0.0, corrected to this case's 113 rev-vdW-DF2 points, proposed the structures. From 21 unlike places it found 5 sites and traced 10 paths between sites. Exchange with the surface's atoms isn't covered. Every energy here is DFT's, but which sites a saddle joins, and the stability of each point in other directions, rest on that corrected potential.", "left_out": "The energies have no zero-point or thermal part, and no spin–orbit coupling. The cell is neutral, and the surface has no defects but those named."}, "known_errors": ["Against 87 measured barriers on flat faces, mostly of metals, r²SCAN+rVV10's median error is 26% (0.08 eV), more often too high than too low, which misses our mark of 20%. Between cases that share an adatom or a substrate and differ by over 0.1 eV, it has the right order in 169 of 186 pairs, with a mean error of 47% of the mean difference. The measurements have errors too, and those of different laboratories sometimes differ severalfold. Only 9 of them aren't on metals (Ge(001), Si(001), TiO2(110), graphene), and there the median error is 31% (0.09 eV), or 26% in PBEsol.", "Against 26 measured adsorption energies of metal atoms, nearly all on metals, r²SCAN+rVV10's median error is 26% (0.53 eV; always guessing the measured median gives 15%), and it binds too strongly in 21. That misses our mark of 10%.", "A harder search from other starts, begun on another potential, was made for 19 random cases of this sort (4 slower ones, on the less symmetric faces above all, had not ended, and may do worse). It changed 1 of 18 barriers by over 0.03 eV (+0.12 eV), and 3 more had a value in only one of the searches. Rearranged structures are only met by chance, and it met one over 0.1 eV below the usual search's lowest in 4 of those cases. In one its lowest site was 0.1 eV (3%) lower.", "Thicker or wider slabs of this sort weren't tried with an adatom."], "meanings": "An adsorption energy is from the clean slab and the free atom, and is negative where the atom binds. A barrier for hopping is the highest saddle on the lowest route that was found from the adatom's lowest site to a copy of it, less that site's energy. A structure counts as rearranged, and not as a site, if an atom of the slab has left its place, or if the adatom lies over 2 Å below where it would touch the slab from above (by covalent radii).", "doubts": ["Some of these results are doubtful; see the notes after them."], "energies_eV": {"barrier for hopping, in the easiest direction": {"rev-vdW-DF2": 0.709, "RPBE": 0.637}, "barrier for hopping, in any other direction": {"rev-vdW-DF2": 0.726, "RPBE": 0.66}, "adsorption energy": {"rev-vdW-DF2": -3.408, "r²SCAN+rVV10": -3.552, "RPBE": -2.671}}, "not_found": ["r²SCAN+rVV10 has no barrier for hopping in the easiest direction, as its search ended with no route whose site and highest saddle it had both matched to converged ones."], "agreement_between_methods": ["The barrier for hopping spans 0.072 eV among these 2 methods, or 11% of their mean size.", "The adsorption energy spans 0.881 eV among these 3 methods, or 27% of their mean size.", "They agree on the sign of each energy that more than one of them gives."], "rates_per_second": {"about": "At 25, 100, 250 and 400 °C, for crossing one copy of that saddle from the site that its barrier counts from, by transition-state theory with no tunnelling or recrossing. Every method takes rev-vdW-DF2's prefactors, which treat the adatom alone, on a held slab, as a quantum harmonic oscillator. The prefactors haven't been checked against measurements, and an error of 0.1 eV in a barrier changes a rate 49-fold at 25 °C and 5.6-fold at 400 °C.", "hopping, in the easiest direction": {"prefactor": "1.9e12, 1.9e12, 1.9e12, 1.9e12 (from vibrations of 1.8, 1.9 and 4.3 THz at the site, and 2.3 and 3.4 THz across the saddle)", "rev-vdW-DF2": "2.0e0, 5.2e2, 2.9e5, 9.5e6", "RPBE": "3.3e1, 4.8e3, 1.4e6, 3.3e7", "fastest_over_slowest": "16, 9.4, 4.9, 3.5"}, "hopping, in any other direction": {"prefactor": "2.0e12, 2.0e12, 1.9e12, 1.9e12 (from vibrations of 1.8, 1.9 and 4.3 THz at the site, and 2.2 and 3.6 THz across the saddle)", "rev-vdW-DF2": "1.0e0, 3.1e2, 2.0e5, 7.1e6", "RPBE": "1.4e1, 2.4e3, 8.5e5, 2.2e7", "fastest_over_slowest": "13, 7.8, 4.3, 3.1"}}, "routes_in_rev-vdW-DF2": {"barrier for hopping, in the easiest direction": "On the corrected potential the route has 2 moves, of 3.1 and 3.1 Å, and advances by (0.0, -6.2) Å.", "barrier for hopping, in any other direction": "On the corrected potential the route has 6 moves, of 3.0, 3.2, 3.1, 3.2, 3.0 and 3.1 Å, and advances by (12.4, 6.2) Å."}, "sites_and_saddles_in_rev-vdW-DF2": {"lowest site": {"nearest_neighbours_A": "1 N at 2.27, 2 Ta at 3.12, 1 Ta at 3.17, 1 Ta at 3.18", "height_over_the_clean_slab's_outermost_atom_A": 1.75, "most_displaced_atom_of_the_slab": "N, by 0.18 Å", "adatom's_Bader_charge_e": -0.04, "adatom's_Hirshfeld_moment_muB": 0.0, "change_in_the_work_function_eV": 0.15, "atoms_around_the_adatom_A": "Sn 0.00 0.00 0.00; N 0.01 0.00 -2.27; Ta -1.69 -1.48 -2.17; Ta -1.69 1.48 -2.17; Ta 1.61 -1.66 -2.18; Ta 1.61 1.66 -2.18; N 3.07 0.00 -1.97; N -3.25 0.00 -1.84; N -0.05 -3.13 -2.12; N -0.05 3.13 -2.12"}, "saddle of the hop in the easiest direction": {"energy_over_the_lowest_site_eV": 0.709, "nearest_neighbours_A": "2 N at 2.90, 1 Ta at 2.93, 1 Ta at 2.94", "height_over_the_clean_slab's_outermost_atom_A": 2.04, "most_displaced_atom_of_the_slab": "Ta, by 0.09 Å", "adatom's_Bader_charge_e": 0.0, "adatom's_Hirshfeld_moment_muB": 0.0, "change_in_the_work_function_eV": 0.22, "adatom's_rough_share_of_the_motion_along_the_path": 0.87, "atoms_around_the_adatom_A": "Sn 0.00 0.00 0.00; N -0.02 -1.60 -2.42; N 0.02 1.61 -2.42; Ta -1.64 0.07 -2.43; Ta 1.64 -0.06 -2.43; N -3.08 -1.56 -2.20; N -3.16 1.56 -2.09; N 3.16 -1.55 -2.09; N 3.08 1.57 -2.20"}, "saddle of the hop in another direction": {"energy_over_the_lowest_site_eV": 0.726, "nearest_neighbours_A": "1 N at 2.84, 2 Ta at 2.92", "height_over_the_clean_slab's_outermost_atom_A": 2.15, "most_displaced_atom_of_the_slab": "N, by 0.17 Å", "adatom's_Bader_charge_e": -0.02, "adatom's_Hirshfeld_moment_muB": 0.0, "change_in_the_work_function_eV": 0.27, "adatom's_rough_share_of_the_motion_along_the_path": 0.95, "atoms_around_the_adatom_A": "Sn 0.00 0.00 0.00; N 1.70 0.00 -2.28; Ta 0.09 -1.49 -2.51; Ta 0.09 1.49 -2.51; N -1.61 0.00 -2.56; N 1.55 -3.11 -2.28; N 1.55 3.11 -2.28"}, "other site 1": {"energy_over_the_lowest_site_eV": 0.221, "nearest_neighbours_A": "1 N at 2.28, 2 Ta at 3.17, 2 Ta at 3.18", "height_over_the_clean_slab's_outermost_atom_A": 1.85, "most_displaced_atom_of_the_slab": "N, by 0.31 Å", "adatom's_Bader_charge_e": -0.03, "adatom's_Hirshfeld_moment_muB": 0.0, "change_in_the_work_function_eV": 0.17, "atoms_around_the_adatom_A": "Sn 0.00 0.00 0.00; N 0.01 0.00 -2.28; Ta -1.53 1.60 -2.28; Ta -1.53 -1.60 -2.28; Ta 1.46 1.67 -2.27; Ta 1.46 -1.67 -2.27; N -0.07 -3.15 -1.90; N -0.07 3.15 -1.90; N 3.08 0.00 -2.22; N -3.13 0.00 -2.22"}}, "in_the_other_searches": {"r²SCAN+rVV10": {"lowest site": {"nearest_neighbours_A": "1 N at 2.24, 2 Ta at 3.07, 1 Ta at 3.15, 1 Ta at 3.16", "size_of_the_adatom's_moment_muB": 0.01}}, "RPBE": {"lowest site": {"nearest_neighbours_A": "1 N at 2.31, 2 Ta at 3.13, 2 Ta at 3.21", "size_of_the_adatom's_moment_muB": 0.0}, "saddle of the easiest hop": {"nearest_neighbours_A": "1 N at 2.87, 1 N at 2.91, 2 Ta at 2.98", "size_of_the_adatom's_moment_muB": 0.0}}}, "clean_surface": {"work_function_eV": {"rev-vdW-DF2": 3.69, "r²SCAN+rVV10": 3.33, "RPBE": 3.24}, "top_layer's_d_band_centre_from_the_Fermi_level_eV": {"rev-vdW-DF2": {"Ta": 0.46}}, "largest_Hirshfeld_moment_of_an_atom_muB": {"rev-vdW-DF2": 0.0, "r²SCAN+rVV10": 0.34, "RPBE": 0.0}}, "free_atom": {"moment_muB": {"rev-vdW-DF2": 2.0, "r²SCAN+rVV10": 2.0, "RPBE": 2.0}, "has_fractional_occupations_in": ["rev-vdW-DF2"]}, "notes_on_the_results": {"doubts": ["The search in r²SCAN+rVV10 stopped at its limit of paths or time, with rival routes untraced, so a barrier may be too high, and the direction that is called the easiest is only the easiest that was found.", "The clean slab is magnetic in r²SCAN+rVV10 (up to 0.34 μB on an atom), but not in rev-vdW-DF2 and RPBE. That magnetism may be an error of the functional, which its values then carry."]}, "run_times": ["r²SCAN+rVV10 relaxation of a clean slab (96 atoms): 7,028 s on 16 vCPUs (AMD EPYC).", "rev-vdW-DF2 relaxation of a clean slab, 2 runs (96 atoms): 578 to 790 s each on 16 vCPUs (AMD EPYC).", "search for sites and paths on the learned potential PET-MAD-S v1.6.0 (97 atoms): 291 s on 8 vCPUs (AMD EPYC).", "rev-vdW-DF2 single points that steer the search in the DFT code, 8 runs (97 atoms): 158 to 634 s each on 16 vCPUs (AMD EPYC, AMD EPYC 9755, Intel Xeon 6975P-C).", "search for sites and paths on the learned potential PET-OMAD-S v1.0.0, corrected to the DFT points so far, 6 runs (97 atoms): 316 to 4,624 s each on 8 vCPUs (AMD EPYC, Intel Xeon).", "rev-vdW-DF2 points that settle a minimum, and its search for lower states, in the DFT code, 4 runs (97 atoms): 951 to 1,455 s each on 16 vCPUs (AMD EPYC).", "rev-vdW-DF2 points that settle a saddle, and its search for lower states, in the DFT code, 7 runs (97 atoms): 952 to 4,674 s each on 16 vCPUs (AMD EPYC, Intel Xeon).", "search for sites and paths on the learned potential PET-OMAD-S v1.0.0, corrected to the DFT points so far, 7 runs (97 atoms): 415 to 7,056 s each on 16 vCPUs (AMD EPYC, Intel Xeon).", "rev-vdW-DF2 single point of a clean slab, with the search for lower states, in the DFT code (96 atoms): 542 s on 16 vCPUs (AMD EPYC).", "rev-vdW-DF2 states of a free atom in the DFT code (1 atoms): 86 s on 8 vCPUs (AMD EPYC).", "rev-vdW-DF2 single points for the adatom's vibrations in the DFT code, 3 runs (97 atoms): 692 to 771 s each on 16 vCPUs (AMD EPYC 9755).", "r²SCAN+rVV10 single point of a clean slab, with the search for lower states, in the DFT code (96 atoms): 89 s on one H100.", "r²SCAN+rVV10 states of a free atom in the DFT code (1 atoms): 259 s on 8 vCPUs (AMD EPYC).", "r²SCAN+rVV10 points that settle a minimum, and its search for lower states, in the DFT code, 4 runs (97 atoms): 1,951 to 5,976 s each on 32 vCPUs (AMD EPYC, Intel Xeon Platinum 8488C).", "r²SCAN+rVV10 points that settle a saddle, and its search for lower states, in the DFT code, 8 runs (97 atoms): 2,610 to 27,591 s each on 32 vCPUs (AMD EPYC, AMD EPYC 9755, Intel Xeon 6975P-C, Intel Xeon Platinum 8259CL).", "r²SCAN+rVV10 single points that steer the search in the DFT code, 33 runs (97 atoms): 941 to 5,332 s each on 16 vCPUs (AMD EPYC 9755, Intel Xeon 6975P-C, Intel Xeon Platinum 8375C, Intel Xeon Platinum 8488C).", "r²SCAN+rVV10 points that settle a saddle, and its search for lower states, in the DFT code (97 atoms): 3,412 s on 16 vCPUs (Intel Xeon 6975P-C).", "r²SCAN+rVV10 points that settle a minimum, and its search for lower states, in the DFT code (97 atoms): 389 s on one H100.", "RPBE relaxation of a clean slab, 2 runs (96 atoms): 728 to 980 s each on 16 vCPUs (AMD EPYC).", "RPBE single point of a clean slab, with the search for lower states, in the DFT code (96 atoms): 894 s on 16 vCPUs (AMD EPYC).", "RPBE states of a free atom in the DFT code (1 atoms): 86 s on 8 vCPUs (AMD EPYC).", "RPBE points that settle a minimum, and its search for lower states, in the DFT code, 5 runs (97 atoms): 2,132 to 4,655 s each on 16 vCPUs (AMD EPYC, AMD EPYC 9755, Intel Xeon, Intel Xeon 6975P-C).", "RPBE points that settle a saddle, and its search for lower states, in the DFT code, 11 runs (97 atoms): 4,212 to 16,806 s each on 16 vCPUs (AMD EPYC 9755, Intel Xeon, Intel Xeon 6975P-C).", "RPBE single points that steer the search in the DFT code, 12 runs (97 atoms): 122 to 1,109 s each on 16 vCPUs (AMD EPYC 9755, Intel Xeon 6975P-C, Intel Xeon Platinum 8259CL)."]}